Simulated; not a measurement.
{"formula": "CHF2KO4S2", "space_group": "P2_1/c", "property": "spin–orbit splittings at the band edges", "method": {"name": "r²SCAN with spin–orbit coupling", "program": "dft", "known_error": "In our tests on 11 semiconductors with no atom heavier than tellurium, r²SCAN's split-off energies were typically 5% under the measured ones (in Carrier and Wei, arXiv:cond-mat/0403409), while its gaps are usually too narrow, and its spin splittings have had only one test against measurement (Sakano et al., arXiv:1205.3005)."}, "notes": ["The bands, and so the gap, were made self-consistent with spin–orbit coupling, with no atom moved.", "The crystal has an inversion, which with time reversal keeps every level twofold, so no band's spins are split.", "Coordinates of k are in the reciprocal axes of the conventional cell.", "The remaining notes are on the crystal's structure and ground state.", "The gap in r²SCAN+rVV10 is typically 20 to 30% too narrow, by our tests."], "caution": "The crystal's structure or ground state is in some doubt; see the notes after the results.", "structure": {"cell": {"a": 5.441, "b": 14.097, "c": 7.778, "beta": 95.03}, "sites": [["K", "4e", 0.2361, 0.2037, 0.356], ["H", "4e", 0.4331, 0.0989, 0.7619], ["C", "4e", 0.377, 0.6204, 0.7079], ["S", "4e", 0.1921, 0.5992, 0.8607], ["S", "4e", 0.2866, 0.6292, 0.4994], ["O", "4e", 0.0539, 0.1355, 0.6747], ["O", "4e", 0.0467, 0.6705, 0.4631], ["O", "4e", 0.3188, 0.6145, 0.028], ["O", "4e", 0.4901, 0.664, 0.4119], ["F", "4e", 0.1467, 0.0143, 0.3587], ["F", "4e", 0.2476, 0.5238, 0.4264]], "relaxed_in": "r²SCAN+rVV10", "starting_structure": "a measured one from the Crystallography Open Database"}, "values": {"r²SCAN_gap_without_the_coupling_eV": 5.67, "r²SCAN_gap_with_the_coupling_eV": 5.67, "valence_top_at": "near k = (0.33, 0.08, −0.08)", "conduction_bottom_at": "Γ", "valence_spin_splitting_meV": 0, "valence_spin_splitting_coefficient_α_eV_Å": 0, "conduction_spin_splitting_meV": 0, "conduction_spin_splitting_coefficient_α_eV_Å": 0}, "ground_state": {"method": "r²SCAN+rVV10", "program": "dft", "energy_above_hull_meV_per_atom": 287, "magnetic_order": "none"}, "notes_on_the_results": {"notes": ["Without the coupling, neither edge is a threefold level that lies clear of the other bands, so no split-off energy is given.", "The remaining notes are on the crystal's structure and ground state.", "Its volume ends 6% smaller than in the measured structure from which it began."]}, "run_times": {"this_property": ["r²SCAN single point, 2 runs (44 atoms): 10 s (24 k-points) and 20 s (72 k-points) on 16 vCPUs (AMD EPYC).", "r²SCAN single point with band energies, 2 runs (44 atoms, 24 k-points): 14 s (bands at 24 k-points) and 26 s (bands at 55 k-points) on 16 vCPUs (AMD EPYC).", "r²SCAN+SOC single point with band energies (44 atoms, 24 k-points, with a search for the band edges over many further k-points): 32 s on 16 vCPUs (AMD EPYC).", "Together these used 27 vCPU-minutes."]}}